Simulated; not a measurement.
{"formula": "Sc3AsP", "space_group": "Pmmn", "property": "plasma frequency and Fermi velocity", "method": {"name": "r²SCAN", "program": "The DFT code and BoltzTraP2 26.3.1", "known_error": "In our tests on 28 metals, its plasma frequencies missed the measured ones by 13% in the median and were mostly too high, most of all in the magnets Fe and FeSn, at 1.7 and 2.6 times the measured."}, "notes": ["BoltzTraP2 interpolated the bands from 1981 irreducible k-points. The sums over the Fermi surface are at 300 K, without spin–orbit coupling. The plasma frequency is Drude's, unscreened. All electrons are taken to have one mean free path λ, which isn't calculated. Correlations that make electrons heavier are left out.", "These are the figures of the magnetic order that is given, and can change much with that order."], "caution": "The crystal's structure or ground state is in some doubt; see the notes after the results.", "structure": {"origin_choice": 2, "cell": {"a": 3.871, "b": 6.125, "c": 8.435}, "sites": [["Sc", "2a", 0.25, 0.25, 0.0711], ["Sc", "4e", 0.25, 0.0106, 0.67], ["As", "2b", 0.25, 0.75, 0.1537], ["P", "2a", 0.25, 0.25, 0.4056]], "relaxed_in": "r²SCAN", "starting_structure": "a calculated one from the Alexandria database"}, "values": {"plasma_frequency_eV": 2.27, "rms_fermi_velocity_1e5_m_per_s": 2.73, "resistivity_times_mean_free_path_1e-16_ohm_m2": 26.8, "lowest_plasma_frequency_eV": 1.81, "highest_plasma_frequency_eV": 2.86, "resistivity_times_mean_free_path_along_best_axis_1e-16_ohm_m2": 16.6, "resistivity_times_mean_free_path_along_worst_axis_1e-16_ohm_m2": 43.2}, "ground_state": {"method": "r²SCAN", "program": "dft", "energy_above_hull_meV_per_atom": 62, "magnetic_order": "antiferromagnetic"}, "notes_on_the_results": {"notes": ["The plasma frequency is 2.86 eV along b, 2.00 along a and 1.81 along c, with a root mean square of 2.27. On their own k-mesh, these sums have 0.53 states per eV and atom at the Fermi level.", "The resistivity times λ is 16.6 × 10⁻¹⁶ Ω m² along b, 34.8 along a and 43.2 along c, with a harmonic mean of 26.8.", "The remaining notes are on the crystal's structure and ground state.", "The crystal's relaxation began in space group P2_1/m with 10 atoms in the primitive cell, and ended within 0.03 Å of the higher symmetry of space group Pmmn.", "DFT often gives a metal weak moments that the real one lacks, so this one's may not be real."]}, "run_times": {"this_property": ["r²SCAN single point with band energies, 11 runs (20 atoms, 240 k-points, spin-polarised): from 52 s (bands at 92 k-points) to 3.4 min (bands at 495 k-points) on 16 vCPUs, summing to 19 min.", "BoltzTraP2, band interpolation and Boltzmann transport, 4 runs (20 atoms, 26 bands): from 4 s (92 irreducible k-points) to 19 s (1,981 irreducible k-points) on 4 vCPUs (Intel Xeon), summing to 34 s.", "Together these used 5.2 vCPU-hours."]}}